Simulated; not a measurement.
{"formula": "Mn2HfSe4", "space_group": "P4_122", "property": "Bader charges", "method": {"name": "r²SCAN, with Bader's analysis of the density", "program": "our DFT code", "known_error": "In our tests on over 100 crystals, our DFT code's and VASP's mean charges of an element differed by 0.01 e in the median, and by about 0.3 e at most, in perchlorates, where our DFT code's match a calculation with all the electrons."}, "notes": ["A Bader charge is not an oxidation state: in a salt it's usually smaller, and in an alloy it also counts how the atoms share the space.", "Our own script averages the atoms' charges, and gives any maximum of the density on a bond between two like atoms of a non-metal or metalloid to those atoms.", "The values leave out spin–orbit coupling.", "The remaining notes are on the crystal's structure and ground state.", "r²SCAN can choose the wrong magnetic order, or give one to a crystal that really has none."], "caution": "The crystal's structure or ground state is in some doubt; see the notes after the results.", "values": {"mean_charges_e": {"Mn": 1.18, "Hf": 2.14, "Se": -1.12}, "mean_basin_volumes_Å3": {"Mn": 14.0, "Hf": 13.3, "Se": 31.7}}, "structure": {"cell": {"a": 7.827, "c": 10.983}, "sites": [["Mn", "4a", 0, 0.2482, 0], ["Mn", "4c", 0.249, 0.249, 0.375], ["Hf", "4b", 0.5, 0.2378, 0], ["Se", "8d", 0.014, 0.2507, 0.7546], ["Se", "8d", 0.255, 0.4861, 0.9931]], "relaxed_in": "r²SCAN", "starting_structure": "a calculated one from the Alexandria database"}, "ground_state": {"method": "r²SCAN", "program": "our DFT code", "energy_above_hull_meV_per_atom": 42, "magnetic_order": "ferrimagnetic"}, "notes_on_the_results": {"notes": ["The remaining notes are on the crystal's structure and ground state.", "Without a U, the gap in r²SCAN of a compound with moments on an open d shell can be several times too narrow."]}, "run_times": {"this_property": ["Our DFT code, r²SCAN single point with Bader charges (28 atoms, 64 k-points, spin-polarised): 3.7 min on 16 vCPUs (Intel Xeon)."]}}